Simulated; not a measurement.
{"formula": "LaZr4Zn5", "space_group": "P4/mmm", "property": "plasma frequency and Fermi velocity", "method": {"name": "r²SCAN", "program": "The DFT code and BoltzTraP2 26.3.1", "known_error": "In our tests on 28 metals, its plasma frequencies missed the measured ones by 13% in the median and were mostly too high, most of all in the magnets Fe and FeSn, at 1.7 and 2.6 times the measured."}, "notes": ["BoltzTraP2 interpolated the bands from 1740 irreducible k-points. The sums over the Fermi surface are at 300 K, without spin–orbit coupling. The plasma frequency is Drude's, unscreened. All electrons are taken to have one mean free path λ, which isn't calculated. Correlations that make electrons heavier are left out.", "These are the figures of the magnetic order that is given, and can change much with that order."], "caution": "The crystal's structure or ground state is in some doubt; see the notes after the results.", "values": {"plasma_frequency_eV": 2.36, "rms_fermi_velocity_1e5_m_per_s": 3.08, "resistivity_times_mean_free_path_1e-16_ohm_m2": 30.2, "lowest_plasma_frequency_eV": 1.49, "highest_plasma_frequency_eV": 2.68, "resistivity_times_mean_free_path_along_best_axis_1e-16_ohm_m2": 24.0, "resistivity_times_mean_free_path_along_worst_axis_1e-16_ohm_m2": 63.0, "spin_polarisation_of_current_percent": 4}, "structure": {"cell": {"a": 3.379, "c": 17.258}, "sites": [["La", "1a", 0, 0, 0], ["Zr", "2g", 0, 0, 0.2154], ["Zr", "2g", 0, 0, 0.4053], ["Zn", "1d", 0.5, 0.5, 0.5], ["Zn", "2h", 0.5, 0.5, 0.1278], ["Zn", "2h", 0.5, 0.5, 0.3109]], "relaxed_in": "r²SCAN", "starting_structure": "a calculated one from the Alexandria database"}, "ground_state": {"method": "r²SCAN", "program": "dft", "energy_above_hull_meV_per_atom": 28, "magnetic_order": "ferromagnetic", "kind_of_order_is_decided_in_this_method": false}, "notes_on_the_results": {"notes": ["The plasma frequency is 2.68 eV in the ab plane and 1.49 along c, with a root mean square of 2.36.", "The resistivity times λ is 24.0 × 10⁻¹⁶ Ω m² in the ab plane and 63.0 along c, with a harmonic mean of 30.2.", "The mean plasma frequency is 1.70 eV for the majority spin and 1.63 eV for the minority spin, which add in squares. In these sums the two spins have 0.22 and 0.22 states per eV and atom, with root-mean-square velocities of 3.15 and 3.01 × 10⁵ m/s. With one relaxation time, the current's spin polarisation is 4%, in favour of the majority spin.", "The remaining notes are on the crystal's structure and ground state.", "The magnetic order is undecided, since the lowest states are too close to rank with confidence. DFT often gives a metal weak moments that the real one lacks, so this one's may not be real."]}, "run_times": {"this_property": ["r²SCAN single point with band energies, 10 runs (10 atoms, 484 k-points, spin-polarised): from 24 s (bands at 56 k-points) to 55 s (bands at 870 k-points) on 16 vCPUs (AMD EPYC), summing to 6.0 min.", "BoltzTraP2, band interpolation and Boltzmann transport, 5 runs (10 atoms): from 7 s (16 bands, 56 irreducible k-points) to 40 s (18 bands, 1,740 irreducible k-points) on 4 vCPUs (AMD EPYC), summing to 75 s.", "Together these used 1.7 vCPU-hours."]}}